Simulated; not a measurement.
{"formula": "CdCl2", "space_group": "R-3m", "property": "Raman spectrum", "method": {"name": "harmonic modes at Γ, from force constants by displacements in r²SCAN+rVV10, and Born charges and Raman tensors by perturbation theory in r²SCAN, with Placzek's formula for a powder's areas at 532 nm and 300 K, off resonance", "program": "The DFT code, with our own scripts for the modes, their symmetries and their areas", "known_error": "In our tests on 40 insulators, half of 110 measured Raman lines were met within 1.4%, and nine in ten within 7%; the line of largest area was the one that is measured strongest in 8 of 10 crystals (whose spectra we took from memory), and no efficiency was set against a measured one."}, "notes": ["Strongest means of largest area. Widths aren't calculated, and a narrow line may stand taller.", "The remaining notes are on the crystal's structure and ground state.", "The gap of a halide in r²SCAN+rVV10 is typically 25 to 35% too narrow, by our tests."], "structure": {"cell": {"a": 3.833, "c": 17.45}, "sites": [["Cd", "3a", 0, 0, 0], ["Cl", "6c", 0, 0, 0.2511]], "relaxed_in": "r²SCAN+rVV10", "starting_structure": "a measured one from the Crystallography Open Database"}, "values": {"lines_allowed_by_symmetry": 2, "strongest_line_cm-1": 233, "strongest_line_percent_of_area": 69, "strongest_line_efficiency_1e-9_per_cm_per_sr": 270, "total_efficiency_1e-9_per_cm_per_sr": 390, "lines": [{"frequency_cm-1": 136, "symmetry": "Eg", "area_percent_of_strongest": 46, "kinetic_energy_and_motion": "Cl 100%"}, {"frequency_cm-1": 233, "symmetry": "A1g", "area_percent_of_strongest": 100, "kinetic_energy_and_motion": "Cl 100%"}], "optical_modes_by_where_symmetry_allows_them": {"Raman": "A1g + Eg", "infrared": "A2u + Eu"}, "mean_electronic_permittivity": 3.28}, "ground_state": {"method": "r²SCAN+rVV10", "program": "dft", "energy_above_hull_meV_per_atom": 0, "magnetic_order": "none"}, "notes_on_the_results": {"notes": ["In the vibration at 233 cm⁻¹, with the largest move of an atom taken as 0.1 Å, the first-order changes of length include +0.05 Å for Cd–Cl (2.64 Å long).", "A separate calculation of its harmonic spectrum, by frozen waves, found no imaginary mode at its own wavevectors."]}, "run_times": {"this_property": ["r²SCAN+rVV10 finite-difference Γ-point phonons with their ground state (3 atoms, 196 k-points): 15 s on 4 vCPUs (AMD EPYC).", "r²SCAN DFPT permittivity and Born charges with their ground state (3 atoms, 196 k-points, further k-points of its own for the field's response): 18 s on 4 vCPUs (AMD EPYC).", "r²SCAN DFPT Raman tensors and χ⁽²⁾ with their ground state (3 atoms, 4×4×4 k-mesh, 8×8×8 k-mesh for the density and further k-points of its own for the field's response): 36 s on 16 vCPUs (Intel Xeon).", "Together these used 12 vCPU-minutes."]}}